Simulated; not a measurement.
{"material": "amorphous SiO₂/largely crystalline HfO₂ with an oxide layer of 75% Ba and 25% Rb", "family": "dipole layers between amorphous silica and largely crystalline hafnia", "design": {"dopant": "Ba", "codopant": "Rb", "share": 25}, "added_cations_1e14_per_cm2": {"Ba": 5.44, "Rb": 1.81}, "method": "Learned potentials made this structure. NEP89 quenched the two films, and PET-MAD relaxed them, and then, with every mass set to 25 u, melted the middle of the stack at 5000 K, held it at 3200 K for 4.5 ps, cooled it to 1400 K in 9 ps and then to 100 K, and relaxed it. r²SCAN at 500 eV (PAW, Γ point, dipole correction) then relaxed it for up to 12 steps, towards 0.12 eV/Å. Atoms tagged 0 stayed where the potentials put them, and those tagged 2 moved as one body. The undoped stacks' and crystalline oxides' values were calculated beforehand in the DFT code, with the same PAW files. A threshold shift is the vacuum step of a blank, which is the same stack with a layer of HfO₂, less this stack's.", "check_against_measurements": "This method missed its check: for six elements, differences between mean shifts were 0.32 V off, where 0.25 was allowed and predicting no change gives 0.44. That supports a large change's direction, and not its size. The other quantities are unchecked. No measured shift was compared for Ba. No measured shift was compared for Rb.", "limits": "There is no silicon channel, gate metal or fixed charge, and the layer was put at the interface by hand. The potentials have no explicit long-range electrostatics. PET-MAD's energies favour large dipoles more than r²SCAN's do, so it probably exaggerates differences between layers. The slab's free faces can set its gap. The melt's height is fixed by an assumed volume for each oxide, which the added thickness mostly repeats.", "note": "This is one small glass. Its step scatters from glass to glass by 0.6 to 1.2 V, depending on the layer, so only the mean of many is a prediction. A state's shares are as the DFT code divides it among the atoms, and another division would give other shares.", "zero_of_the_shifts": "The blank only adds HfO₂ to HfO₂, which should shift nothing, yet its vacuum step lies 0.26 ± 0.05 V from that of the stack with no layer, for an unknown cause. So the zero of these shifts is unsure by about that much, and those from the blank were mostly more negative than the measured ones.", "threshold_shift_of_all_cells_V": {"mean": -1.419, "standard_error": 0.091, "cells": 123, "mean_from_the_stack_with_no_layer": -1.155}, "r2SCAN": {"vacuum_step_hafnia_less_silica_eV": -0.145, "slab_gap_eV": 4.161, "highest_filled_state_shares": {"Si": 0.0, "O": 0.93, "Hf": 0.03, "Rb": 0.0, "Ba": 0.04}, "lowest_empty_state_shares": {"Si": 0.07, "O": 0.54, "Hf": 0.16, "Rb": 0.06, "Ba": 0.17}, "threshold_shift_V": -1.395, "largest_force_left_eV_per_angstrom": 0.078, "dopants": {"Ba": {"effective_coordination_number": 5.45, "oxygen_bond_angstrom": 2.677, "share_of_its_oxygens_on_Si": 0.38, "share_of_its_oxygens_on_Hf": 0.71}, "Rb": {"effective_coordination_number": 8.3, "oxygen_bond_angstrom": 3.112, "share_of_its_oxygens_on_Si": 0.82, "share_of_its_oxygens_on_Hf": 0.29}}, "Si_O_Si_bridges": 44, "oxygens_on_one_Si": 8, "O_O_bonds": 0}, "structure_from_the_learned_potentials": {"cell_angstrom": [10.5, 10.5, 30.0], "elements": "Si O Si O O O O Si Si Si O Si Si O O O O O Si O O O Si Si O O Si O O Si Si O Si O O O O O Si O O Si O O O O O Si Si O O O O Si Si O O O O O O Si Si O O O O Si O Si O O O Hf Hf O Hf Hf O Hf Hf O O O O O O O O O Hf Hf Hf O O O O O O O Hf Hf Hf Hf O O O O Hf O O O Hf O O Hf O O O O O Hf O O O O O Hf O O O O Hf O Hf Hf Hf Hf O O O O O Hf Rb O Ba Ba O Rb O Ba Ba O Ba O Ba O O", "tags": "111110010000110110011101010101100001001110000101001011000001110010111011222111211211211111222111121211121212111112122212112122121112111112111221111111111111111", "positions_angstrom": [[6.358, 6.8, 9.747], [10.179, 9.65, 12.813], [2.015, 4.857, 11.804], [8.896, 3.696, 12.489], [7.261, 0.621, 9.94], [4.228, 0.771, 6.121], [3.615, 0.023, 8.476], [10.17, 6.348, 10.254], [8.544, 1.323, 6.237], [1.654, 8.799, 6.741], [7.317, 7.693, 6.218], [6.32, 3.353, 6.273], [6.089, 6.364, 12.68], [7.409, 3.326, 10.098], [10.498, 6.438, 8.662], [6.62, 5.984, 11.141], [9.129, 5.156, 10.329], [3.289, 8.769, 6.572], [4.272, 9.977, 7.091], [6.71, 8.341, 10.047], [5.408, 7.867, 12.349], [7.268, 6.783, 13.724], [1.027, 1.058, 5.952], [6.021, 3.122, 9.295], [3.034, 5.487, 8.138], [5.124, 2.045, 10.104], [7.544, 6.204, 6.861], [9.691, 7.747, 10.969], [8.376, 9.32, 8.101], [6.099, 1.109, 11.033], [8.789, 3.672, 10.909], [3.107, 3.1, 7.247], [0.102, 6.146, 7.083], [7.594, 2.522, 5.688], [7.888, 10.376, 5.821], [9.895, 2.559, 10.341], [9.104, 5.886, 6.554], [1.35, 9.315, 8.283], [0.997, 2.559, 10.251], [9.585, 10.218, 10.2], [0.953, 5.947, 11.177], [2.081, 4.222, 7.782], [1.308, 1.248, 7.558], [0.946, 4.78, 6.775], [2.177, 1.953, 5.174], [1.643, 3.244, 11.588], [8.712, 1.345, 7.881], [6.306, 8.934, 11.501], [7.343, 9.203, 6.821], [6.665, 4.953, 6.281], [6.301, 1.779, 12.444], [1.139, 9.95, 5.694], [5.291, 10.186, 11.343], [3.99, 5.494, 9.444], [8.544, 0.18, 9.005], [5.803, 9.532, 7.213], [6.145, 2.661, 7.752], [0.892, 7.412, 6.433], [7.179, 6.339, 8.44], [5.208, 5.217, 13.33], [1.408, 3.619, 9.107], [9.294, 9.259, 11.502], [2.012, 0.276, 8.669], [4.918, 3.121, 5.436], [3.312, 5.206, 10.877], [10.025, 1.533, 5.592], [1.676, 1.053, 10.059], [10.458, 0.049, 14.242], [5.208, 4.495, 9.224], [3.613, 2.255, 5.947], [4.73, 6.93, 9.48], [0.138, 9.496, 15.491], [2.081, 9.591, 22.977], [9.087, 7.92, 24.107], [0.348, 5.483, 22.499], [0.392, 6.236, 20.564], [9.097, 2.55, 21.88], [1.568, 2.609, 17.779], [9.096, 4.494, 23.004], [4.178, 4.898, 19.253], [5.621, 7.762, 20.269], [7.338, 6.675, 24.235], [1.211, 6.279, 16.236], [7.241, 0.976, 21.69], [5.585, 1.528, 23.681], [5.356, 6.466, 18.756], [7.448, 8.807, 20.52], [5.643, 1.593, 19.836], [7.903, 8.786, 16.192], [0.31, 0.955, 17.689], [3.828, 0.192, 23.514], [7.329, 0.192, 23.526], [5.584, 7.928, 24.1], [3.885, 8.828, 20.779], [3.952, 3.689, 21.094], [0.035, 3.9, 17.679], [1.225, 0.962, 13.893], [3.84, 9.114, 24.817], [5.556, 9.626, 19.125], [9.088, 1.524, 23.697], [8.987, 10.317, 16.737], [0.241, 0.309, 19.68], [3.906, 0.187, 19.781], [3.848, 5.486, 22.497], [3.743, 6.268, 20.671], [2.087, 1.528, 23.679], [7.42, 6.205, 20.569], [2.076, 7.021, 22.3], [6.715, 7.243, 15.65], [3.8, 1.125, 21.668], [9.037, 1.567, 20.029], [5.342, 3.693, 18.142], [2.035, 2.571, 21.796], [5.598, 4.5, 22.994], [9.443, 6.711, 18.448], [0.327, 0.19, 23.524], [5.578, 7.02, 22.295], [3.837, 6.673, 24.238], [5.253, 2.231, 15.576], [0.333, 9.11, 24.826], [2.082, 9.829, 19.338], [7.351, 0.21, 19.678], [7.327, 9.113, 24.826], [2.126, 7.229, 18.631], [2.097, 4.498, 22.996], [0.338, 6.669, 24.244], [7.348, 3.541, 21.379], [7.353, 5.484, 22.497], [0.307, 3.568, 21.455], [7.339, 0.968, 17.607], [2.244, 2.842, 15.965], [5.586, 9.593, 22.965], [5.444, 1.842, 17.451], [0.16, 8.905, 20.63], [0.751, 5.834, 18.041], [9.128, 7.572, 20.239], [5.636, 2.52, 21.818], [2.084, 7.923, 24.106], [1.922, 1.931, 19.795], [7.149, 5.466, 16.238], [0.427, 1.038, 21.697], [9.09, 7.017, 22.299], [9.081, 9.587, 22.98], [2.018, 7.956, 20.444], [10.069, 7.049, 14.194], [4.815, 7.568, 15.764], [7.046, 3.471, 14.215], [2.562, 8.904, 16.742], [2.501, 4.503, 18.343], [2.806, 8.482, 11.217], [3.718, 0.945, 17.846], [0.208, 3.354, 14.564], [3.627, 5.255, 15.558], [9.09, 9.767, 18.739], [7.875, 4.568, 18.501], [2.108, 4.976, 13.374], [3.599, 1.902, 13.703], [9.222, 0.952, 14.894], [7.77, 9.309, 12.102]]}, "structure_after_r2SCAN": {"cell_angstrom": [10.5, 10.5, 30.0], "elements": "Si O Si O O O O Si Si Si O Si Si O O O O O Si O O O Si Si O O Si O O Si Si O Si O O O O O Si O O Si O O O O O Si Si O O O O Si Si O O O O O O Si Si O O O O Si O Si O O O Hf Hf O Hf Hf O Hf Hf O O O O O O O O O Hf Hf Hf O O O O O O O Hf Hf Hf Hf O O O O Hf O O O Hf O O Hf O O O O O Hf O O O O O Hf O O O O Hf O Hf Hf Hf Hf O O O O O Hf Rb O Ba Ba O Rb O Ba Ba O Ba O Ba O O", "tags": "111110010000110110011101010101100001001110000101001011000001110010111011222111211211211111222111121211121212111112122212112122121112111112111221111111111111111", "positions_angstrom": [[6.372, 6.831, 9.739], [10.375, 9.364, 12.615], [1.996, 4.845, 11.762], [9.05, 3.629, 12.405], [7.237, 0.573, 9.876], [4.228, 0.771, 6.121], [3.615, 0.023, 8.476], [10.131, 6.27, 10.22], [8.544, 1.323, 6.237], [1.654, 8.799, 6.741], [7.317, 7.693, 6.218], [6.32, 3.353, 6.273], [6.196, 6.301, 12.644], [7.405, 3.266, 10.081], [10.498, 6.438, 8.662], [6.706, 5.994, 11.088], [9.151, 5.029, 10.198], [3.289, 8.769, 6.572], [4.272, 9.977, 7.091], [6.686, 8.376, 10.05], [5.493, 7.816, 12.39], [7.413, 6.631, 13.662], [1.027, 1.058, 5.952], [6.006, 3.101, 9.301], [3.034, 5.487, 8.138], [5.125, 2.002, 10.104], [7.544, 6.204, 6.861], [9.529, 7.636, 10.844], [8.376, 9.32, 8.101], [6.15, 1.073, 10.99], [8.82, 3.581, 10.84], [3.107, 3.1, 7.247], [0.102, 6.146, 7.083], [7.594, 2.522, 5.688], [7.888, 10.376, 5.821], [9.891, 2.452, 10.244], [9.104, 5.886, 6.554], [1.35, 9.315, 8.283], [0.992, 2.532, 10.225], [9.584, 10.183, 10.176], [0.904, 5.927, 11.172], [2.081, 4.222, 7.782], [1.308, 1.248, 7.558], [0.946, 4.78, 6.775], [2.177, 1.953, 5.174], [1.588, 3.237, 11.569], [8.712, 1.345, 7.881], [6.35, 8.913, 11.544], [7.343, 9.203, 6.821], [6.665, 4.953, 6.281], [6.488, 1.764, 12.349], [1.139, 9.95, 5.694], [5.333, 10.177, 11.422], [3.998, 5.496, 9.436], [8.544, 0.18, 9.005], [5.803, 9.532, 7.213], [6.145, 2.661, 7.752], [0.892, 7.412, 6.433], [7.179, 6.339, 8.44], [5.339, 5.084, 13.184], [1.408, 3.605, 9.095], [9.31, 9.148, 11.42], [2.012, 0.276, 8.669], [4.918, 3.121, 5.436], [3.282, 5.2, 10.838], [10.025, 1.533, 5.592], [1.695, 1.044, 10.056], [10.888, -0.302, 13.985], [5.193, 4.469, 9.235], [3.613, 2.255, 5.947], [4.743, 6.923, 9.477], [0.565, 9.103, 15.189], [2.66, 9.111, 22.611], [9.666, 7.44, 23.741], [0.926, 5.003, 22.132], [0.975, 5.762, 20.18], [9.678, 2.085, 21.533], [2.109, 2.172, 17.463], [9.675, 4.013, 22.638], [4.736, 4.475, 18.875], [6.183, 7.304, 19.912], [7.916, 6.195, 23.869], [1.555, 5.92, 16.02], [7.816, 0.525, 21.335], [6.164, 1.047, 23.315], [5.928, 6.059, 18.353], [8.0, 8.362, 20.187], [6.198, 1.138, 19.495], [8.323, 8.48, 15.971], [0.883, 0.505, 17.366], [4.407, -0.288, 23.148], [7.908, -0.289, 23.159], [6.163, 7.448, 23.734], [4.46, 8.379, 20.426], [4.53, 3.24, 20.709], [0.558, 3.445, 17.398], [1.702, 0.478, 13.529], [4.418, 8.634, 24.451], [6.128, 9.189, 18.758], [9.666, 1.044, 23.331], [9.496, 9.958, 16.469], [0.804, -0.145, 19.357], [4.465, -0.272, 19.444], [4.426, 5.006, 22.131], [4.353, 5.82, 20.31], [2.665, 1.048, 23.313], [7.97, 5.75, 20.214], [2.655, 6.541, 21.934], [7.045, 6.963, 15.652], [4.37, 0.672, 21.314], [9.612, 1.128, 19.681], [5.906, 3.251, 17.813], [2.612, 2.107, 21.453], [6.176, 4.02, 22.628], [9.933, 6.264, 18.145], [0.905, -0.29, 23.158], [6.156, 6.54, 21.928], [4.416, 6.193, 23.872], [5.789, 1.736, 15.322], [0.912, 8.63, 24.459], [2.641, 9.372, 19.019], [7.916, -0.23, 19.36], [7.905, 8.632, 24.46], [2.704, 6.763, 18.301], [2.675, 4.018, 22.63], [0.916, 6.189, 23.878], [7.924, 3.078, 21.01], [7.931, 5.004, 22.131], [0.885, 3.105, 21.093], [7.914, 0.596, 17.329], [2.687, 2.466, 15.615], [6.165, 9.112, 22.599], [5.988, 1.377, 17.178], [0.722, 8.443, 20.294], [1.24, 5.389, 17.824], [9.664, 7.141, 19.915], [6.208, 2.062, 21.469], [2.662, 7.443, 23.74], [2.478, 1.485, 19.455], [7.691, 5.181, 16.03], [0.998, 0.582, 21.344], [9.669, 6.536, 21.933], [9.66, 9.107, 22.614], [2.586, 7.505, 20.102], [10.227, 6.689, 14.131], [5.133, 7.267, 15.625], [7.259, 3.44, 14.117], [2.946, 8.556, 16.462], [3.051, 4.059, 17.987], [2.738, 8.535, 11.42], [4.225, 0.52, 17.526], [0.539, 3.034, 14.378], [3.843, 5.006, 15.321], [9.652, 9.328, 18.43], [8.428, 4.077, 18.221], [2.148, 4.994, 13.315], [4.028, 1.509, 13.566], [9.745, 0.664, 14.685], [7.829, 9.298, 12.099]]}, "run_times": ["melt and quench of 2 cells with the learned potential PET-MAD, 64 runs (159 atoms): 1,761 to 6,635 s each on 4 vCPUs (AMD EPYC, Intel Xeon).", "r²SCAN relaxation, 123 runs (159 atoms): 126 to 4,817 s each on 16 vCPUs (AMD EPYC, Intel Xeon).", "HSE06 single point, 4 runs (159 atoms): 655 to 1,001 s each on 16 vCPUs (Intel Xeon)."]}